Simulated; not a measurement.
{"formula": "Sr6MgW4O18", "space_group": "P1", "property": "band gap", "method": {"name": "HSE06, without phonons or spin–orbit coupling", "program": "dft", "known_error": "In our one test on a magnet of a 4d or 5d metal HSE06's gap was about 2 eV wider than the measured one, and in 44 magnetic insulators of 3d metals it missed by 0.7 eV on average."}, "notes": ["The least direct gap is taken within one spin.", "Spin–orbit coupling, which is left out, may change this gap.", "An atomic sphere holds only a third to three quarters of a 4d or 5d ion's spin.", "Coordinates of k are in the reciprocal axes of the conventional cell.", "The remaining notes are on the crystal's structure and ground state.", "The gap in r²SCAN+U may be too narrow, but a U on Mo or W can also open a gap in a crystal that is really a metal.", "The magnetic orders were compared without spin–orbit coupling, which is strong on W, and can change which is lowest.", "r²SCAN+U can choose the wrong magnetic order, or give one to a crystal that really has none.", "A U can give moments to a compound with one d electron that really has none, as it does the metal SrVO₃, and VO₂, whose ions really pair."], "caution": "Some of these results are doubtful; see the notes after them.", "values": {"band_gap_eV": 1.79, "gap_type": "between opposite spins", "valence_top_at": "zone-boundary point k = (0.5, 0.5, 0.5)", "conduction_bottom_at": "Γ", "least_direct_gap_eV": 1.86, "least_direct_gap_at": "zone-boundary point k = (0.5, 0.5, 0.5)", "band_gap_with_spin_orbit_eV": null, "sizes_of_the_largest_moments_within_atomic_spheres_μB": {"W": 0.35}}, "structure": {"cell": {"a": 6.807, "b": 7.147, "c": 8.96, "alpha": 78.31, "beta": 79.19, "gamma": 85.99}, "sites": [["Sr", "1a", 0, 0, 0], ["Sr", "1a", 0.1011, 0.9111, 0.5219], ["Sr", "1a", 0.2583, 0.3801, 0.2564], ["Sr", "1a", 0.4357, 0.2125, 0.7611], ["Sr", "1a", 0.6226, 0.6235, 0.4462], ["Sr", "1a", 0.7555, 0.5055, 0.0221], ["Mg", "1a", 0.6294, 0.7957, 0.768], ["W", "1a", 0.0116, 0.4344, 0.6381], ["W", "1a", 0.217, 0.6228, 0.8411], ["W", "1a", 0.5129, 0.9362, 0.137], ["W", "1a", 0.6882, 0.1003, 0.3608], ["O", "1a", 0.0111, 0.5929, 0.4504], ["O", "1a", 0.0852, 0.6167, 0.0402], ["O", "1a", 0.0804, 0.3456, 0.8521], ["O", "1a", 0.1483, 0.2318, 0.5745], ["O", "1a", 0.2868, 0.5682, 0.6293], ["O", "1a", 0.3065, 0.8808, 0.7786], ["O", "1a", 0.3107, 0.0854, 0.0618], ["O", "1a", 0.4225, 0.966, 0.3634], ["O", "1a", 0.4878, 0.6684, 0.1926], ["O", "1a", 0.4858, 0.5513, 0.8713], ["O", "1a", 0.5467, 0.3001, 0.4277], ["O", "1a", 0.6248, 0.2042, 0.1492], ["O", "1a", 0.6719, 0.9257, 0.9292], ["O", "1a", 0.703, 0.9333, 0.5492], ["O", "1a", 0.7576, 0.366, 0.6741], ["O", "1a", 0.7709, 0.8863, 0.2401], ["O", "1a", 0.932, 0.6733, 0.7524], ["O", "1a", 0.9422, 0.1828, 0.3143]], "relaxed_in": "r²SCAN+U (U = 3 eV on W)", "starting_structure": "a calculated one from the Alexandria database"}, "ground_state": {"method": "r²SCAN+U", "program": "dft", "energy_above_hull_meV_per_atom": 110, "band_gap_eV": 1.85, "band_gap_with_spin_orbit_eV": 1.75, "magnetic_order": "ferrimagnetic"}, "notes_on_the_results": {"notes": ["The valence top is in the spin of the negative moments, and the conduction bottom in the other.", "HSE06 can hold up moments and open a false gap in a compound of a 4d or 5d metal that is really a metal, as many ruthenates and molybdates are.", "HSE06 with spin–orbit coupling isn't set up here for magnets. The change that the coupling makes in r²SCAN+U would leave a gap of 1.69 eV, but what it does to this partly filled shell there needn't hold in HSE06.", "The remaining notes are on the crystal's structure and ground state.", "The lowest calculated mixture of competing phases rests on the fitted energy of W, with which that metal's compounds are usually off by 0.1 eV for each of its atoms, and seldom by over 0.3. Alloys and other metal-rich compounds of W are left out in r²SCAN+U, and one of them might lower the mixture.", "Its opposed W moments are equal, as in an antiferromagnet, and it counts as ferrimagnetic only because no symmetry relates their sites."]}, "run_times": {"this_property": ["HSE06 single point with band energies, 2 runs (29 atoms, 18 k-points, bands at 7 k-points, spin-polarised): 1.9 to 2.1 min each on 16 vCPUs (AMD EPYC).", "PBEsol+U single point, 2 runs (29 atoms, 8 k-points, spin-polarised): 19 to 23 s each on 4 vCPUs (AMD EPYC).", "PBEsol+U search for the lowest filling of the orbitals (29 atoms, 8 k-points, spin-polarised, light settings): 1.9 min on 4 vCPUs (AMD EPYC).", "Together these used 76 vCPU-minutes."]}}